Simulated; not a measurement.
{"formula": "GaGeS3", "space_group": "C2/m", "property": "electric field gradients and quadrupole couplings", "method": {"name": "r²SCAN+rVV10", "program": "dft", "known_error": "In our tests on 74 crystals, 83 quadrupole couplings of various elements lay typically 10% from the measured ones, and within 25% four times in five, though small ones can be far off."}, "notes": ["The gradients are for atoms at rest. Vzz is the tensor's principal value of largest size. A coupling is the size of eQVzz/h, for the isotope's tabulated quadrupole moment Q (Stone, IAEA, INDC(NDS)-0833, 2021). A site's number counts its element's sites in the structure's order.", "The remaining notes are on the crystal's structure and ground state.", "The gap in r²SCAN+rVV10 is typically 20 to 30% too narrow, by our tests."], "values": {"sites": {"Ga": {"Vzz_1e21_V_per_m2": -5.37, "asymmetry": 0.04, "Vzz_axis": "towards a neighbouring Ga", "isotope": "69Ga", "quadrupole_coupling_size_MHz": 22.2, "highest_NQR_line_MHz": 11.1}, "Ge": {"Vzz_1e21_V_per_m2": -0.63, "asymmetry": 0.39, "isotope": "73Ge", "quadrupole_coupling_size_MHz": 3.0, "highest_NQR_line_MHz": 0.493}, "S1": {"Vzz_1e21_V_per_m2": -19.6, "asymmetry": 0.46, "isotope": "33S", "quadrupole_coupling_size_MHz": 32.9, "highest_NQR_line_MHz": 17.0}, "S2": {"Vzz_1e21_V_per_m2": 11.4, "asymmetry": 0.37, "isotope": "33S", "quadrupole_coupling_size_MHz": 19.1, "highest_NQR_line_MHz": 9.78}, "S3": {"Vzz_1e21_V_per_m2": 11.7, "asymmetry": 0.41, "isotope": "33S", "quadrupole_coupling_size_MHz": 19.6, "highest_NQR_line_MHz": 10.1}}}, "structure": {"cell": {"a": 13.516, "b": 3.467, "c": 9.367, "beta": 98.16}, "sites": [["Ga", "4i", 0.0811, 0, 0.4607], ["Ge", "4i", 0.4115, 0, 0.2037], ["S", "4i", 0.1338, 0, 0.9404], ["S", "4i", 0.3232, 0, 0.3893], ["S", "4i", 0.4231, 0, 0.7263]], "relaxed_in": "r²SCAN+rVV10", "starting_structure": "a calculated one from the Alexandria database"}, "ground_state": {"method": "r²SCAN+rVV10", "program": "dft", "energy_above_hull_meV_per_atom": 103, "magnetic_order": "none"}, "notes_on_the_results": {"notes": ["By Löwdin's projections, Ga's p orbital along the axis of Vzz holds 0.70 electrons, and the two across it 0.54 each on average. These counts move charge from anions to cations, so they compare only between sites with like neighbours, and to about 0.03 electron. In our tests an imbalance of under 0.2 electron followed the gradient poorly."]}, "run_times": {"this_property": ["r²SCAN+rVV10 single point with electric field gradients (10 atoms, 180 k-points): 8 s on 16 vCPUs (AMD EPYC).", "r²SCAN+rVV10 single point (10 atoms, 180 k-points): 11 s on 16 vCPUs (AMD EPYC).", "Together these used 5.1 vCPU-minutes."]}}